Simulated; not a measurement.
{"formula": "ScMgIr4Ga2", "space_group": "P4/mmm", "property": "orbital make-up of the electronic states", "method": {"name": "r²SCAN, with Löwdin's projections of the states", "program": "our DFT code", "known_error": "In our tests on 61 crystals, our DFT code and VASP agreed within 0.05 eV on a centre and 1 point on a share nine times in ten, but another choice of orbitals often changes a share by 10 to 60% of itself, and typically moves a centre by 0.1 eV, or by 0.3 for an early metal's d and 0.7 for a metal's p."}, "notes": ["Our DFT code projects the states on free atoms' orbitals, made orthogonal by Löwdin's method, and our own script averages over energy, so counts and shares are approximate.", "A shell's centre is the mean energy of the middle 80% of its filled states, over all its element's atoms, and its marks are the means around their 10% and 90% points. Its count includes its share of the bonds, so a formally empty shell has one too.", "Energies are from the Fermi level, and states are counted down to −12 eV, or −17 for Sc 3d, Ga 4s and Ga 4p. A shell may have gaps between its marks, so its centre is a mean and needn't be a level. Weight in a distant band can pull a mark far out, and the centre too.", "Densities of states are of both spins, and are converged to about 5%, except beside narrow peaks and in dips. Those at the Fermi level are averaged over about 0.1 eV, so beside a steep edge they take in its tail.", "The rest of the states lies in shells that aren't named, such as most elements' outer s, or in no orbital, as between the atoms. Most metals' empty p shells aren't projected on, so their neighbours' counts and shares take in part of that weight.", "The d shell of Sc is wide enough to take in part of the neighbours' states, so its weight in the filled states and at the Fermi level can be too high.", "These states are calculated without spin–orbit coupling, which would split Ir 5d."], "structure": {"cell": {"a": 4.347, "c": 6.148}, "sites": [["Sc", "1a", 0, 0, 0], ["Mg", "1d", 0.5, 0.5, 0.5], ["Ir", "4i", 0, 0.5, 0.2555], ["Ga", "1b", 0, 0, 0.5], ["Ga", "1c", 0.5, 0.5, 0]], "relaxed_in": "r²SCAN", "starting_structure": "a calculated one from the Open Quantum Materials Database"}, "values": {"filled_shells": {"Sc 3d": {"electrons_per_atom": 1.9, "centre_eV": -3.01, "lower_mark_eV": -6.2, "upper_mark_eV": -0.9}, "Ir 5d": {"electrons_per_atom": 8.2, "centre_eV": -2.76, "lower_mark_eV": -4.9, "upper_mark_eV": -1.1}, "Ga 4s": {"electrons_per_atom": 1.2, "centre_eV": -7.7, "lower_mark_eV": -9.4, "upper_mark_eV": -2.8}, "Ga 4p": {"electrons_per_atom": 2.4, "centre_eV": -4.16, "lower_mark_eV": -6.6, "upper_mark_eV": -1.2}}, "states_at_the_fermi_level_per_eV_per_atom": 0.17, "mean_states_per_eV_per_atom_in_ranges_from_the_fermi_level": {"−1.5 to 0 eV": 0.66, "−0.3 to 0 eV": 0.2, "0 to 0.3 eV": 0.16, "0 to 1.5 eV": 0.29}, "shares_at_the_fermi_level_percent": {"Ir 5d": 56, "Ga 4p": 16, "Sc 3d": 11, "Ga 4s": 4, "the rest": 14}, "states_at_the_fermi_level_per_eV_per_atom_of_its_element": {"Sc 3d": 0.14, "Ir 5d": 0.19, "Ga 4s": 0.027, "Ga 4p": 0.1}}, "ground_state": {"method": "r²SCAN", "program": "our DFT code", "energy_above_hull_meV_per_atom": 0, "magnetic_order": "none"}, "notes_on_the_results": {"notes": ["Within 1.5 eV of the Fermi level the density of states, per eV and atom and averaged over about 0.1 eV, is highest (1.28) at −1.30 eV. Within 1.5 eV of the Fermi level it is lowest (0.095) at +0.65 eV."]}, "run_times": {"this_property": ["Our DFT code, r²SCAN single point with density of states (8 atoms, 384 k-points, 2,475-point k-mesh for the density of states): 45 s on 4 vCPUs (AMD EPYC)."]}}